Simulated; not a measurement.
{"material": "amorphous Ge₅₀Ga₁₆S₃₄", "nominal_atomic_percent": {"Ga": 16.0, "Ge": 50.0, "S": 34.0}, "how_its_cells_were_made": "A learned potential (a NEP) cooled 6 melts of about 100 atoms (starting temperature 1200 K) at 0.7 K/ps, under 0.3 GPa, and another, PET-MAD, annealed them. VASP, in r²SCAN+rVV10 without spin, then relaxed each glass's atoms and volume at 0 K. The melts were cooled under a load, which was chosen to bring six trial glasses near their measured densities. So fast a quench leaves more disorder than a real glass has, and the composition may really crystallise or unmix.", "cell": "Number 1 of 6. One cell's values scatter about the glass's.", "atoms_in_the_cell": {"Ga": 16, "Ge": 50, "S": 34}, "structure": {"method": "A learned potential's quench, last relaxed in r²SCAN+rVV10 by our DFT code.", "cubic_cell_side_angstrom": 13.112, "positions_angstrom": {"Ga": [[11.85, 1.76, 1.64], [2.72, 9.69, 9.86], [2.14, 2.72, 13.06], [1.8, 12.64, 11.8], [2.39, 6.12, 0.83], [6.37, 10.14, 4.84], [9.63, 12.56, 8.47], [1.11, 4.45, 7.18], [12.27, 0.02, 4.5], [2.38, 0.9, 3.56], [10.87, 5.3, 6.35], [9.46, 3.86, 3.5], [5.41, 4.72, 12.43], [11.87, 5.84, 2.88], [6.4, 3.81, 8.69], [5.49, 2.21, 1.61]], "Ge": [[4.65, 11.27, 7.89], [0.97, 6.27, 9.73], [10.69, 10.38, 8.67], [0.33, 9.22, 1.86], [5.37, 0.94, 5.5], [12.21, 10.67, 10.52], [9.1, 1.29, 6.89], [8.59, 4.84, 8.99], [6.72, 1.7, 7.42], [4.7, 11.72, 5.51], [10.89, 11.13, 12.54], [1.65, 7.22, 4.88], [7.87, 12.18, 10.1], [9.52, 7.29, 5.85], [4.64, 5.05, 7.53], [5.71, 7.32, 7.54], [9.97, 0.53, 4.7], [11.16, 8.88, 0.32], [5.0, 1.05, 11.09], [10.87, 9.22, 5.02], [3.79, 9.2, 0.18], [5.92, 13.08, 9.02], [2.72, 10.04, 2.43], [12.4, 4.53, 10.86], [8.84, 3.23, 12.53], [5.61, 7.87, 5.12], [8.66, 11.01, 2.06], [12.89, 3.37, 13.11], [7.66, 7.58, 12.65], [10.07, 3.46, 7.67], [9.2, 8.6, 9.52], [5.06, 9.14, 9.06], [11.18, 0.81, 9.87], [1.51, 10.23, 6.42], [4.2, 4.43, 5.0], [12.01, 2.9, 9.04], [12.19, 10.26, 6.76], [8.16, 6.95, 1.93], [9.9, 7.43, 11.63], [2.54, 11.57, 4.4], [4.94, 12.22, 2.25], [3.6, 7.94, 3.61], [9.95, 5.02, 11.07], [7.64, 6.64, 4.37], [12.61, 7.93, 3.81], [8.73, 12.5, 12.5], [12.18, 12.55, 1.0], [9.38, 11.19, 4.47], [7.18, 9.84, 10.23], [8.2, 7.05, 7.92]], "S": [[3.43, 2.09, 5.44], [1.67, 8.09, 0.02], [8.01, 10.83, 6.25], [0.41, 2.36, 7.48], [12.75, 6.17, 7.63], [10.16, 1.36, 11.87], [12.59, 12.5, 6.62], [3.11, 4.74, 12.25], [2.76, 1.55, 11.13], [0.57, 8.99, 10.18], [1.34, 12.71, 0.84], [6.1, 6.58, 11.39], [2.41, 8.18, 6.8], [2.38, 11.41, 8.24], [2.76, 4.64, 8.77], [7.59, 4.36, 4.64], [6.41, 10.38, 2.47], [0.44, 5.03, 1.49], [3.25, 2.47, 1.97], [0.13, 12.69, 10.21], [1.83, 4.93, 5.04], [4.17, 6.35, 2.13], [7.05, 9.75, 12.5], [11.56, 4.17, 4.42], [12.14, 11.33, 2.92], [6.18, 3.03, 10.96], [9.62, 8.76, 2.1], [6.44, 4.18, 1.23], [3.41, 11.05, 11.63], [0.26, 1.76, 3.57], [9.62, 1.75, 2.59], [5.77, 0.44, 0.1], [6.35, 0.91, 3.33], [9.86, 5.33, 1.68]]}}, "density": {"method": "The volume that VASP's r²SCAN+rVV10 gave after the learned potential's quench.", "known_error": "It was about 4% under the measured density in 32 chalcogenide glasses and films.", "g_per_cm3": 4.3}, "thermal_conductivity": {"method": "Calculated by the harmonic theory of Allen and Feldman, in r²SCAN+rVV10 without spin, by our plane-wave PAW DFT code. That relaxed the cell's atoms again at its volume, to 0.003 eV/Å, and found its force constants by perturbation theory, at 420 eV and Γ. They were interpolated to 4×4×4 wavevectors. The long-ranged forces of the Born charges are left out in this cell, where the filled and empty levels at that k-point, which may be a defect's, lie within 0.5 eV, and the levels there are smeared by 0.05 eV. A mode's diffusivity sums its couplings to the others by the heat flux, and we gave that sum's delta function a Gaussian's standard deviation of 0.61 meV, which is four spacings of the lower half of the modes. The modes have Bose–Einstein statistics, and the structure is frozen at every temperature. Anharmonicity, the long free paths of sound waves, any electrons' heat and a film's interfaces are left out.", "known_error": "It usually reads low, and it failed its check on changes. For about 35 chalcogenide glasses and films at room temperature, it gave a median of about 0.75 of the measured value, and 0.6 to 1.15 for eight in ten. Most bulk selenides read about 0.7, as did Ge₂Sb₂Te₅, the best-measured film, while one laboratory's films and two Te-rich glasses mostly read high. It followed the changes among bulk Ge–Ga–Se glasses, but among like tellurides it did worse than assuming none. Other temperatures are unchecked, and many such glasses soften or crystallise below 600 K.", "at_300_k_w_per_m_k": 0.302, "along_x_y_and_z_at_300_k_w_per_m_k": [0.296, 0.322, 0.289], "by_temperature_w_per_m_k": {"100 K": 0.25, "150 K": 0.278, "200 K": 0.292, "250 K": 0.298, "300 K": 0.302, "400 K": 0.306, "500 K": 0.308, "600 K": 0.309}}, "run_times": ["r²SCAN+rVV10 relaxation, perturbation theory and Allen–Feldman sums in our DFT code (100 atoms): 737 s on 16 vCPUs (AMD EPYC)."]}